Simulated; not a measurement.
{"material": "amorphous Ge₂₆Te₅₆Se₁₈", "family": "selector and phase-change alloys", "design": {"base": "Te", "second": "Se", "second_percent": 18, "third": "Ge", "third_percent": 26, "fourth": null, "fourth_percent": 0}, "nominal_atomic_percent": {"Ge": 26.0, "Se": 18.0, "Te": 56.0}, "method": "A learned potential (a NEP) cooled 6 melts of about 100 atoms (starting temperature 1200 K) at 0.7 K/ps, under 0.3 GPa, and another, PET-MAD, annealed them. r²SCAN+rVV10 then relaxed each glass's atoms and volume at 0 K. The melts were cooled under a load, which was chosen to bring six trial glasses near their measured densities. So fast a quench leaves more disorder than a real glass has, and the composition may really crystallise or unmix. VASP then calculated the cells in r²SCAN+rVV10 at one k-point, without spin. A cell counts as relaxed if no force is over 0.15 eV/Å. A learned potential proposes how the ions follow a strain or a field, and directions in which it slides are pinned. That can leave one cell's modulus a fifth too high. The moduli are Voigt's averages, an upper bound. Neighbours are counted within 0.4 Å of the sum of their covalent radii but not across four-membered rings, and their means are over the atoms. The mean bond length averages each kind of bond's median. The formation energy is from the elements' crystals and molecules, whose runs had their own cutoff and k-meshes, with no correction. The electrons' responses are plain r²SCAN's. The spectrum is of independent electrons on a finer mesh, with the empty bands raised by HSE06's shift. Tauc's line is fitted where α is 100,000 to 400,000 per cm. The index is at 1550 nm, from that spectrum alone. The index leaves out the defects' absorption, below the Tauc gap or under 0.25 eV in r²SCAN. A nearly gapless cell's index can be a fifth from the others'.", "check_against_measurements": {"summary": "Against measurements on chalcogenide films and glasses, this method's mean error, and its root-mean-square error in a change, were: density 3% low and 4% (32 cases, and 1 with no value); Young's modulus 14% low and 20% (32 cases); index 7% high and 11% (18 cases); dielectric constant κ 4% high and 24% (8 cases, and 2 with no value); Tauc gap 22% low and 29% (27 cases). Over amorphous materials of all sorts, they were 1% high and 2% for 50 bond lengths, and 1% high and 13% for 53 coordination numbers. Between like materials the Tauc gap did no better than predicting no change. There were too few cases to judge dielectric constant κ. No formation energy or thermal conductivity was compared.", "properties": {"density": {"bar": "met", "least_change_taken_as_resolved": "10%"}, "Young's modulus": {"bar": "missed, with an error in a change of 20%, against a bar of 13% and 44% for predicting no change", "least_change_taken_as_resolved": "22%"}, "refractive index": {"bar": "missed, with an error in a change of 11%, against a bar of 3.5% and 22% for predicting no change", "least_change_taken_as_resolved": "13%"}, "mean bond length": {"bar": "missed, with an error in a change of 2.7% among films, against a bar of 2% and 22% for predicting no change", "least_change_taken_as_resolved": "4%"}, "mean coordination number": {"bar": "missed, with an error in a change of 13% (15% among films), against a bar of 10% and 69% for predicting no change", "least_change_taken_as_resolved": "17%"}}, "failed": {"Tauc gap, between like materials": "an error in a change of 29%, against a bar of 9% and 24% for predicting no change"}}, "remarks": ["Tauc's line is fitted to the cells' mean r²SCAN spectrum of independent electrons, raised by that much, where α is 100,000 to 400,000 cm⁻¹."], "density_g_per_cm3": {"mean": 5.149, "standard_error": 0.038, "cells": 6}, "youngs_modulus_gpa": {"mean": 19.055, "standard_error": 0.537, "cells": 6}, "refractive_index": {"mean": 3.913, "standard_error": 0.13, "cells": 4}, "tauc_gap_ev": {"mean": 0.727, "standard_error": 0.046, "cells": 4}, "mean_coordination": {"mean": 2.577, "standard_error": 0.019, "cells": 6}, "mean_bond_length_angstrom": {"mean": 2.611, "standard_error": 0.005, "cells": 6}, "formation_energy_ev_per_atom": {"mean": 0.001, "standard_error": 0.002, "cells": 6}, "reuss_lower_bound_on_youngs_modulus_gpa": 17.776, "neighbours": {"Ge": {"Ge": {"number": 0.103, "median_distance_angstrom": 2.503}, "Se": {"number": 1.359, "median_distance_angstrom": 2.395}, "Te": {"number": 2.34, "median_distance_angstrom": 2.631}}, "Se": {"Ge": {"number": 1.963, "median_distance_angstrom": 2.395}, "Te": {"number": 0.074, "median_distance_angstrom": 2.735}}, "Te": {"Ge": {"number": 1.086, "median_distance_angstrom": 2.631}, "Se": {"number": 0.024, "median_distance_angstrom": 2.735}, "Te": {"number": 1.071, "median_distance_angstrom": 2.827}}}, "spectrum": {"note": "Near and below the gap it includes the defect states that so fast a quench leaves.", "photon_energy_ev": [0.2, 0.7, 1.2, 1.7, 2.2, 2.7, 3.2, 3.7], "epsilon_2": [0.0, 2.268, 4.873, 9.864, 12.172, 12.624, 11.025, 9.842]}, "notes_on_the_results": {"remarks": ["Cell 1 gave no response to a field. Its gap in r²SCAN is under 0.25 eV, which is too narrow for a finite field.", "Cell 3 gave no response to a field. The electrons didn't reach self-consistency.", "Cell 4 gave no response to a field. Its ε∞ was very uneven or far too large, as a level in the gap can make it, and is left out.", "HSE06's highest filled and lowest empty levels at Γ, which may be a defect's, lie 0.21, 0.85, 1.01, 0.55 eV apart in the cells. It puts the six levels on each side of the gap 0.35 eV further apart, on average, than r²SCAN does.", "The cells' own indices are 3.932, 3.904, 3.586, 4.219, and those cells' mean density is 5.143 g/cm³.", "These cells' mean spectrum absorbs at the index's wavelength (α is about 20,000 cm⁻¹), so that figure is the real part."]}, "run_times": ["melt and quench on a learned NEP in LAMMPS, and an anneal on PET-MAD-S 1.6, 6 runs (100 atoms): 865 to 979 s each on 4 vCPUs (AMD EPYC, Intel Xeon).", "r²SCAN+rVV10 relaxation in VASP, 6 runs (100 atoms): 623 to 1,813 s each on 16 vCPUs (AMD EPYC, Intel Xeon).", "r²SCAN response to a field in VASP, with no result, 2 runs: 122 to 12,074 s each on 16 vCPUs (AMD EPYC).", "r²SCAN+rVV10 elastic constants in VASP, 6 runs (100 atoms): 952 to 4,220 s each on 16 vCPUs (AMD EPYC).", "HSE06 levels in VASP, 4 runs (100 atoms): 174 to 310 s each on 16 vCPUs (AMD EPYC, Intel Xeon).", "r²SCAN optical spectrum in VASP, 4 runs (100 atoms): 652 to 901 s each on 16 vCPUs (AMD EPYC, Intel Xeon).", "r²SCAN response to a field in VASP, 2 runs (100 atoms): 3,014 to 3,652 s each on 16 vCPUs (AMD EPYC).", "r²SCAN+rVV10 force constants in VASP, 2 runs (100 atoms): 642 to 811 s each on 16 vCPUs (AMD EPYC)."]}